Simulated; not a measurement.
{"formula": "V12CrSn3", "space_group": "Pmmm", "property": "Bader charges", "method": {"name": "r²SCAN, with Bader's analysis of the density", "program": "our DFT code", "known_error": "In our tests on over 100 crystals, our DFT code's and VASP's mean charges of an element differed by 0.01 e in the median, and by about 0.3 e at most, in perchlorates, where our DFT code's match a calculation with all the electrons."}, "notes": ["Sites are numbered by element in the order of the structure's list, and are given only where an element's atoms differ by 0.05 e or more.", "A Bader charge is not an oxidation state: in a salt it's usually smaller, and in an alloy it also counts how the atoms share the space.", "Our own script averages the atoms' charges, and gives any maximum of the density on a bond between two like atoms of a non-metal or metalloid to those atoms.", "Electrons between the atoms, as in an electride, count as an atom's unless the density has a maximum there.", "The values leave out spin–orbit coupling.", "The remaining notes are on the crystal's structure and ground state.", "r²SCAN puts the magnetic metals Cr, Fe and Co too low in energy beside many of their compounds, so one that has been made can seem unstable, most of all where that element is among its competing phases.", "r²SCAN can give a metal moments that are too large, or that the real one lacks, and can choose the wrong order."], "caution": "The crystal's structure or ground state is in some doubt; see the notes after the results.", "structure": {"cell": {"a": 4.88, "b": 4.928, "c": 9.775}, "sites": [["V", "2i", 0.263, 0, 0], ["V", "2j", 0.2498, 0, 0.5], ["V", "2r", 0, 0.5, 0.1146], ["V", "2r", 0, 0.5, 0.3693], ["V", "4v", 0.5, 0.2632, 0.2363], ["Cr", "1f", 0.5, 0.5, 0], ["Sn", "1h", 0.5, 0.5, 0.5], ["Sn", "2q", 0, 0, 0.2481]], "relaxed_in": "r²SCAN", "starting_structure": "a calculated one from the Alexandria database"}, "values": {"mean_charges_e": {"V": 0.36, "Cr": -0.65, "Sn": -1.23}, "charges_of_unlike_sites_e": {"V1": 0.33, "V2": 0.43, "V3": 0.31, "V4": 0.41, "V5": 0.34, "Sn1": -1.19, "Sn2": -1.25}, "mean_basin_volumes_Å3": {"V": 12.8, "Cr": 15.5, "Sn": 22.1}}, "ground_state": {"method": "r²SCAN", "program": "our DFT code", "energy_above_hull_meV_per_atom": 39, "magnetic_order": "antiferromagnetic"}, "notes_on_the_results": {"notes": ["The remaining notes are on the crystal's structure and ground state.", "In its magnetic order, a distortion shifts atoms by up to 0.01 Å, which is averaged out in the structure that is given."]}, "run_times": {"this_property": ["Our DFT code, r²SCAN single point with Bader charges (32 atoms, 196 k-points, spin-polarised): 4.1 min on 16 vCPUs (AMD EPYC)."]}}